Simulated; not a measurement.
{"formula": "Ni2Rh2GeSi", "space_group": "Pmc2_1", "property": "relaxed structure and formation energy", "method": {"name": "r²SCAN", "program": "dft", "known_error": "On alloys and other crystals with few anions or none in our tests, it missed measured formation enthalpies by 0.05 eV per atom and volumes by 1.5% on average. Its competing phases and elements may have used any of our builds. Put on one zero, their energies agreed within 0.13 meV per atom in nine of ten, but about one magnetic run in fifty ended in another state."}, "notes": ["A learned potential took the relaxation's first steps, and DFT finished it. No distortion of lower symmetry was looked for, except any that an order of spins or orbitals brings, so the crystal may be unstable against one.", "The hull is built from a list of measured and predicted phases of these elements, in the same method. Most of those were relaxed by a learned potential and then loosely by DFT, which in a few left the potential's cell as it was.", "In our tests the cohesive energies of 22 transition metals missed by 0.4 eV per atom on average, and a compound carries its elements' errors in proportion.", "The states at the Fermi level are averaged over about 0.1 eV.", "A label such as Ni1 counts that element's sites, in the structure's order.", "Our list of phases has no other structure of this formula, so none was compared."], "values": {"formation_energy_eV_per_atom": -0.572, "energy_above_hull_meV_per_atom": 2, "cohesive_energy_eV_per_atom": 5.36, "band_gap_eV": 0.0, "states_at_fermi_level_per_eV_per_atom": 0.65, "unenhanced_sommerfeld_coefficient_mJ_per_K2_per_mol_of_atoms": 1.53, "density_g_per_cm3": 9.49, "volume_Å3_per_atom": 12.36, "magnetic_order": "none", "dimensions_of_bonding": 3, "is_polar": true, "nearest_neighbours_Å": {"Ni–Si": 2.27, "Ni–Ge": 2.33, "Rh–Si": 2.42}, "neighbours": {"Ni1": "2 Si at 2.31 Å, 2 Ge at 2.33 and 2.36 Å, 2 Ni at 2.59 Å and 6 Rh at 2.68 to 2.90 Å [distorted cuboctahedron]", "Ni2": "2 Si at 2.27 Å, 2 Ge at 2.37 Å, 2 Ni at 2.59 Å and 6 Rh (4 at 2.75, 1 at 2.82 and 1 at 2.85 Å) [distorted cuboctahedron]", "Rh1": "4 Si (2 at 2.47 and 2 at 2.60 Å), 1 Ge at 2.52 Å, 6 Ni (1 at 2.68 and 5 at 2.75 Å) and 2 Rh at 3.00 Å", "Rh2": "1 Si at 2.42 Å, 4 Ge (2 at 2.51 and 2 at 2.60 Å), 6 Ni at 2.69 to 2.90 Å and 2 Rh at 3.05 Å", "Ge": "4 Ni (1 at 2.33, 1 at 2.36 and 2 at 2.37 Å) and 5 Rh (2 at 2.51, 1 at 2.52 and 2 at 2.60 Å)", "Si": "4 Ni (2 at 2.27 and 2 at 2.31 Å) and 5 Rh (1 at 2.42, 2 at 2.47 and 2 at 2.60 Å)"}, "shortest_distances_of_other_pairs_Å": {"Ge–Ge": 3.33, "Si–Si": 3.33, "Ge–Si": 3.83}, "lowest_mixture_of_other_formulas": [{"formula": "NiRhGe", "space_group": "Pnma", "share_of_atoms": 0.5, "formation_energy_eV_per_atom": -0.426, "structure_is_from": "OQMD"}, {"formula": "NiRhSi", "space_group": "Pnma", "share_of_atoms": 0.5, "formation_energy_eV_per_atom": -0.722, "structure_is_by_analogy": true}], "energy_above_that_mixture_meV_per_atom": 2}, "structure": {"cell": {"a": 3.685, "b": 7.076, "c": 5.689}, "sites": [["Ni", "2a", 0, 0.2001, 0], ["Ni", "2b", 0.5, 0.3135, 0.2862], ["Rh", "2a", 0, 0.4327, 0.6131], ["Rh", "2b", 0.5, 0.077, 0.6914], ["Ge", "2a", 0, 0.1223, 0.3971], ["Si", "2b", 0.5, 0.3774, 0.895]], "relaxed_in": "r²SCAN", "before_relaxation": {"source": "a guess, made by putting other elements into another crystal's structure, and relaxing or resizing it with learned potentials", "space_group": "Pmc2_1", "cell": {"a": 3.682, "b": 7.05, "c": 5.726}, "sites": [["Ni", "2a", 0, 0.1998, 0], ["Ni", "2b", 0.5, 0.3141, 0.284], ["Rh", "2a", 0, 0.4299, 0.612], ["Rh", "2b", 0.5, 0.0788, 0.6902], ["Ge", "2a", 0, 0.1224, 0.3948], ["Si", "2b", 0.5, 0.3774, 0.8954]]}}, "notes_on_the_results": {"notes": ["The formation energy is relative to ferromagnetic fcc Ni, fcc Rh, diamond Ge and diamond Si.", "The relaxed crystal is itself among the listed phases, one built by analogy with a form of Mn₂Ni₂GeSi.", "No lower state came from starting with parallel or opposed spins."]}, "run_times": {"relaxation_and_ground_state": ["The learned potential PET-OMat, first guess at the structure, which DFT may not use (12 atoms): 12 s on 4 vCPUs (AMD EPYC).", "r²SCAN single point, 8 runs (12 atoms): from 18 s (60 k-points, spin-polarised) to 48 s (600 k-points) on 4 vCPUs (AMD EPYC), summing to 4.1 min.", "r²SCAN single point, 4 runs (spin-polarised, light settings): from 17 s (12 atoms, 224 k-points) to 33 s (24 atoms, 120 k-points) on 16 vCPUs (AMD EPYC), summing to 96 s.", "r²SCAN relaxation (12 atoms, 240 k-points, 5 steps): 14 s on 16 vCPUs (AMD EPYC).", "r²SCAN single point with band energies (12 atoms, 280 k-points, bands at 270 k-points): 21 s on 16 vCPUs (AMD EPYC).", "Together these used 52 vCPU-minutes."]}}